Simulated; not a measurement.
{"formula": "SrAl2GeO6", "space_group": "C2/c", "property": "point defect", "of": {"defect": "Ni on Al's site"}, "method": {"name": "r²SCAN supercell at one k-point, searched from several starting structures in PBEsol, relaxed in VASP, given its energies by single points in our DFT code, corrected for its size, and set against HSE06's band edges", "program": "VASP 6.6.1 for the supercells' structures, with our DFT code for their energies, our DFT code for the band edges and the permittivity, and pydefect 0.10.1 for the correction", "known_error": "Twenty-nine levels of Ti to Cu, nearly all in tetrahedral semiconductors, were 0.2 eV from measured ones on average, but both in gaps of over 3.5 eV were 0.8 too high; formation energies were 0.5 eV off for Schottky and Frenkel pairs, nearly all in halides, and a like calculation of neutral oxygen vacancies was 0.8 eV off. All those tests but the oxygen vacancies' had VASP's energies for the supercells, and not our DFT code's. The cells weren't relaxed again in our DFT code, which would usually change the energies only slightly. A capture's relaxation and emission peak are more sensitive to that."}, "notes": ["Charges from +1 to −3 were calculated, in a supercell of 80 atoms whose images lie 10.2 Å apart. There, at one mean-value k-point, away from Γ, VASP relaxed 27 defect structures with PBEsol, and then, with r²SCAN, the best at each charge that the defect held. A relaxation stops, often at its first step in the second functional, once it is predicted to gain under 4 meV more in the first or 8 meV in the second, and that gain is counted. One that runs out of steps may have up to 50 meV left. The size correction (after Kumagai and Oba) uses a static permittivity of 6.3 to 8.3 by axis.", "Where Ni has a partly filled d or f shell, its levels are less sure, since r²SCAN misplaces such a shell.", "The remaining notes are on the crystal's structure and ground state.", "The gap in r²SCAN is typically 20 to 30% too narrow, by our tests."], "caution": "Some of these results are doubtful; see the notes after them.", "structure": {"cell": {"a": 9.625, "b": 10.931, "c": 5.618, "beta": 110.07}, "sites": [["Sr", "4e", 0, 0.1542, 0.25], ["Al", "8f", 0.2362, 0.08, 0.8419], ["Ge", "4e", 0, 0.6947, 0.25], ["O", "8f", 0.0779, 0.3739, 0.0439], ["O", "8f", 0.1354, 0.2117, 0.698], ["O", "8f", 0.179, 0.0229, 0.0849]], "relaxed_in": "r²SCAN", "starting_structure": "a calculated one from the Alexandria database"}, "values": {"host_band_gap_eV": 5.61, "stable_charges": [1, 0, -1], "transition_levels": [{"charges": "+1/0", "above_valence_band_eV": 0.92, "below_conduction_band_eV": 4.7}, {"charges": "0/-1", "above_valence_band_eV": 3.08, "below_conduction_band_eV": 2.54}], "formation_energy_with_fermi_level_at_valence_band_top_eV": {"+1": 0.38, "0": 1.29, "-1": 4.37, "-2": 10.03, "-3": 15.88}, "formation_energy_with_fermi_level_in_mid_gap_eV": 1.29, "growth_for_these_energies": {"favours_the_defect": "most", "chemical_potentials_from_elements_at_0_K_eV": {"Ni": -1.31, "Al": -6.63}, "in_equilibrium_with": ["the phases into which the crystal would decompose, in its place", "O₂ gas at 1000 K and 1 bar", "solid SrAl₁₂O₁₉ from the Materials Project", "solid Sr₂Al₂GeO₇ (structure by analogy)", "solid Sr₃Al₂Ge₄O₁₄ from our own calculations", "solid NiAl₂O₄ from OQMD"]}, "unpaired_electrons": {"+1": 4, "0": 3, "-1": 2}, "capture_of_a_carrier": {"charge_before": -1, "captures": "hole", "zero_phonon_line_eV": 3.08, "relaxation_energy_eV": 1.15, "mean_phonon_energy_meV": 68, "huang_rhys_factor": 16.7, "classical_barrier_to_nonradiative_capture_eV": 0.81, "emission_peak_if_radiative_eV": 1.93, "emission_width_at_300_K_eV": 0.71}}, "ground_state": {"method": "r²SCAN", "program": "our DFT code", "energy_above_hull_meV_per_atom": 60, "magnetic_order": "none"}, "notes_on_the_results": {"notes": ["Aligned by the mean electrostatic potential, HSE06's valence-band top lies 0.83 eV below r²SCAN's, and its conduction-band bottom 0.29 eV above r²SCAN's, whose gap is 4.49 eV with the supercell's settings. Unless it is said below, a deep level stays put while those edges move, so its depth changes by that edge's shift.", "The formation energies and levels are from single points in our DFT code with r²SCAN, at the same k-point, on the structures that VASP relaxed: the perfect cell's and the defect's at charges of +1, 0, −1, −2 and −3. The elements' energies are our DFT code's too, as the chemical potentials are. The structures, the spins, the orbitals that decide which states count and the relaxation that follows a capture are VASP's. So are r²SCAN's own gap and band edges above, and the energy by which the perfect crystal traps a carrier, which therefore compares only roughly with the energies here.", "At a charge of −1, with two unpaired electrons and 87% of the atoms' spin on one Ni, it has 4 O at 1.89 to 1.97 Å, where Al had 4 O at 1.76 Å. At a charge of 0, with three unpaired electrons and 70% of the atoms' spin on one Ni, it has 4 O at 1.83 to 1.86 Å, where Al had 4 O at 1.76 Å. At a charge of +1, with four unpaired electrons and 55% of the atoms' spin on one Ni, it has 4 O at 1.78 to 1.81 Å, where Al had 4 O at 1.76 Å.", "These energies put the crystal 60 meV per atom above its competing phases of other formulas, so it is taken as level with them, which narrows the chemical potentials' range or fixes them.", "At a charge of −1 the defect can capture a hole from the valence-band top, which frees 3.08 eV. The atoms then move, by 3.8 amu^½ Å in mass-weighted distance, and give 1.15 eV to phonons, so the emission peaks at 1.93 eV. Of that relaxation, 0.42 eV is the correction for the cell's size, mostly for the ions' polarisation beyond it. The motion and its forces are only those within the cell. By the forces that set off that motion, the phonons' mean energy is 68 meV, and so the Huang–Rhys factor is 17. That makes the band 0.66 eV wide at half its height in the cold, and 0.71 eV at 300 K. The two states' parabolas cross 0.81 eV up, which is the classical barrier to capture without light. Any error in HSE06's gap passes into these energies. Stiff modes rule the phonons' mean energy, so the Huang–Rhys factor is a lower bound. This isn't the light of a transition within Ni's own d or f shells, which wasn't calculated. The hole is taken from its band's edge, though by this method it first traps itself in this crystal, by 0.72 eV, which would lower the zero-phonon line by as much. In our tests in GaN, this method's emission peaks were 0.15 to 0.9 eV too low.", "O₂ is taken as no richer than at 1000 K and 1 bar, and all else is at 0 K. With the Fermi level less than 1.25 eV below the conduction-band bottom its energy is below zero, so it would form until it had pushed the Fermi level back. No growth is in equilibrium with so unstable a crystal. Its own atoms' chemical potentials are on average 0.06 eV higher than those that are used, and one element's may be many times that, which would shift the formation energies, but not the levels.", "The size correction reaches 1.9 eV, so the energy at a charge of −3 is less sure. Only the nearest neighbours are listed, so longer bonds may be left out. HSE06 often makes so wide a gap too narrow, by a few tenths of an eV or, in the widest, by over 2 eV, so levels may lie further from one edge or both than is given, and one just inside the true gap may be missed. The edges' error also passes into the formation energies of charged states, and of those with a shallow or localised carrier."]}, "run_times": {"this_property": ["Our DFT code, r²SCAN single point (20 atoms, 36 k-points): 25 s on 4 vCPUs (Intel Xeon).", "Our DFT code, HSE06 single point (20 atoms, 24 k-points): 62 s on 16 vCPUs (Intel Xeon).", "Our DFT code, r²SCAN single point with band energies (20 atoms, 75 k-points, bands at 4 k-points): 32 s on 4 vCPUs (Intel Xeon).", "Our DFT code, r²SCAN DFPT Γ-point phonons, permittivity and Born charges with their ground state (20 atoms, 36 k-points, further k-points of its own for the field's response): 82 s on 16 vCPUs (Intel Xeon).", "pydefect, finite-size charge corrections, 28 runs: 2 to 4 s each on 4 vCPUs, summing to 71 s.", "Our DFT code, r²SCAN single point, 6 runs (80 atoms, 1 k-point): from 13 s to 5.3 min (spin-polarised, charged cell) on 4 vCPUs (Intel Xeon), summing to 20 min.", "Its runs, timed or not, include those on the perfect crystal, and any on an element, but not those behind its hull of competing phases."]}}